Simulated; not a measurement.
{"formula": "YbAlO3", "space_group": "Pnma", "property": "band gap and magnetic moments under pressure", "method": {"name": "r²SCAN, from cells of slightly less and more volume with the shape and atoms relaxed, at 0 K", "program": "dft", "known_error": "In our tests of r²SCAN on nine mostly stiff crystals without moments, the gap's dE/d ln V was on average 1.0 eV from the measured one and its dE/dP 7 meV per GPa, though a soft crystal's error per GPa can be many times that, and those tests say nothing of a magnet's slopes."}, "notes": ["The slopes leave out spin–orbit coupling, which can change them.", "The remaining notes are on the crystal's structure and ground state.", "r²SCAN binds trivalent Yb too weakly, by about 0.6 eV for each Yb atom beyond its usual error, and divalent YbCl₂ by 0.4, in our tests against measurement. It also puts Yb's filled 4f levels too high, which narrows the gap of a compound of divalent Yb or closes it.", "Beside the open 4f shell of trivalent Ce, Eu or Yb, the gap in r²SCAN usually opens at the 4f levels, and was 4 to 8 times too narrow in our tests on five oxides.", "With spin–orbit coupling a gap in r²SCAN is usually too narrow, so it needn't be nearer the real one than the gap without.", "r²SCAN can choose the wrong magnetic order, or give one to a crystal that really has none."], "caution": "Some of these results are doubtful; see the notes after them.", "values": {"gap_slope_with_pressure_meV_per_GPa": null, "gap_slope_with_log_volume_eV": null, "least_direct_gap_slope_with_log_volume_eV": null, "log_moment_slope_with_log_volume": 0.01, "hydrostatic_bulk_modulus_GPa": 217}, "structure": {"cell": {"a": 5.31, "b": 7.311, "c": 5.131}, "sites": [["Yb", "4c", 0.0567, 0.25, 0.4901], ["Al", "4a", 0, 0, 0], ["O", "4c", 0.474, 0.25, 0.5894], ["O", "8d", 0.1991, 0.5457, 0.6988]], "relaxed_in": "r²SCAN", "starting_structure": "a calculated one from the Materials Project"}, "ground_state": {"method": "r²SCAN", "program": "dft", "energy_above_hull_meV_per_atom": 23, "band_gap_eV": 0.78, "band_gap_with_spin_orbit_eV": 0.61, "magnetic_order": "ferromagnetic", "kind_of_order_is_decided_in_this_method": false}, "notes_on_the_results": {"notes": ["With 2% less and more volume (steps of 0.02 in ln V), and the shape and atoms relaxed, in the same magnetic order, the pressure changes by +4.51 and −4.16 GPa, which is a bulk modulus of 217 GPa. Each 1% of volume changes a by 0.38%, b by 0.31% and c by 0.31%.", "The r²SCAN gap changes by +10 meV when squeezed and by −23 meV when stretched. Those make no single slope. The squeezed side alone gives a dE/d ln V of −0.52 eV and the stretched side −1.16, and neither counts as a result.", "The least direct gap changes by +9 meV when squeezed and by −26 meV when stretched. Those make no single slope. The squeezed side alone gives a dE/d ln V of −0.45 eV and the stretched side −1.30, and neither counts as a result.", "The integral of the spin density's size, which is 0.21 μB per atom, changes by −0.02% when squeezed and by +0.03% when stretched, so d ln m/d ln V is 0.01. The net moment doesn't change.", "The remaining notes are on the crystal's structure and ground state.", "Learned potentials relaxed some other structures of this formula and put them higher, and DFT didn't calculate them, so one may still be lower.", "The magnetic order is undecided, since the lowest states are too close to rank with confidence.", "The gap depends on the order: in r²SCAN and on the same k-points, another state, with opposed spins and no net moment, has a gap that is 0.05 eV wider."]}, "run_times": {"this_property": ["r²SCAN relaxation in a fixed cell, 6 runs (20 atoms, 200 k-points, spin-polarised): from 48 s (1 step) to 2.9 min (5 steps) on 16 vCPUs (AMD EPYC), summing to 11 min.", "r²SCAN single point with band energies, 3 runs (20 atoms, 200 k-points, spin-polarised): from 19 s (bands at 44 k-points) to 20 s (bands at 43 k-points) on 16 vCPUs (AMD EPYC), summing to 59 s.", "Together these used 3.3 vCPU-hours."]}}